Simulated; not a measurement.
{"material": "amorphous Hf₀.₇Si₀.₃O₁.₄₅N₀.₃₆ on 4H-SiC", "family": "amorphous insulators on GaN and silicon carbide", "design": {"channel": "4H-SiC", "host": "Hf", "guest": "Si", "share": 0.3, "nitrogen": 0.2}, "what": "one periodic stack of amorphous Hf₀.₇Si₀.₃O₁.₄₅N₀.₃₆ and 4H-SiC(0001), with two interfaces", "formula": "Hf26C120H24N16O62Si131", "method": "Quenched from the melt with the learned potential PET-MAD, and partly relaxed in r²SCAN with the channel's inner planes held. The barriers use this stack's line-up, HSE06 edges for the channel, and dielectric-dependent PBE0 edges for the vibrating glass. The channel is two mirrored halves, whose backs are capped with hydrogen and face each other across a gap.", "check_against_measurements": {"summary": "Barriers for holes were compared with 18 photoemission values from three groups, mostly of simple oxides on GaN. A change of insulator within one group's values was 0.63 eV off, against 1.03 eV for predicting no change, but among the metal oxides alone it was hardly better than predicting no change. Barriers for electrons failed the same check (1.6 eV off, no better than no change), and oxynitrides, the interface's own dipole and the other properties are unchecked.", "properties": {"barrier for holes": {"bar": "missed, with an error in a change of 0.63 eV, where 0.5 was allowed and predicting no change gives 1.03", "least_change_taken_as_resolved": "0.65 eV"}}, "failed": {"barrier for electrons": "an error in a change of 1.63 eV, against a bar of 0.50 and 1.60 for predicting no change"}}, "known_limit": "Against 12 measured cases on GaN and SiC, ten of this method's conduction edges were within about 0.8 eV, as often high as low. MgO's was about 3 eV too low, and that of an oxide of Al and Ti 1.5 eV too high. So a change in the barrier for electrons between insulators was no better than predicting none.", "caveats": ["By our own rule, a cell is partly crystallised if its cations' strongest Bragg peak is over half a perfect crystal's. Glassy ones have 0.15 to 0.4 of it, and some lie between.", "The hybrid's gaps of these glasses can miss those of real films by about 2 eV either way. Silica's is 9.9 eV against a measured 8.9 (Afanas'ev and Stesmans, 2000), and MgO's barriers on GaN are 2.3 eV for holes and 0.1 for electrons, against a measured 1.2 and 2.8 (Supardan and colleagues, 2019)."], "against_photoemission": "This very pair wasn't compared. In the check's HfO₂ on 4H-SiC, the insulator's conduction edge over the channel's valence edge is 0.23 eV above one group's measured value, and the barrier for holes is 0.57 eV above one group's measured value. Nitrogen moves the valence edge, and this design may miss by another amount.", "quench_ps": 13.8, "partly_crystallised": false, "strongest_bragg_peak_of_the_cations": 0.193, "barriers_ev": {"electrons": 0.915, "holes": 1.22}, "r2scan_gap_at_one_k_point_ev": 1.142, "largest_force_left_ev_angstrom": 0.062, "structure_from_learned_potential": {"lattice_angstrom": [[9.228, 5.328, 0.0], [-9.228, 5.328, 0.0], [0.0, 0.0, 45.761]], "sites_fractional": [["Si", 0.994, 0.496, 0.5997], ["Si", 0.1603, 0.8308, 0.6033], ["Si", 0.9969, 0.0012, 0.5976], ["Si", 0.162, 0.3343, 0.5971], ["Si", 0.3308, 0.6692, 0.591], ["Si", 0.3259, 0.1632, 0.5993], ["Si", 0.4952, 0.4984, 0.599], ["Si", 0.6686, 0.8347, 0.5997], ["Si", 0.5006, 0.0041, 0.6007], ["Si", 0.6624, 0.3358, 0.5985], ["Si", 0.8351, 0.6712, 0.6018], ["Si", 0.8322, 0.1683, 0.5976], ["C", 0.1621, 0.6655, 0.5859], ["C", 0.3301, 0.9974, 0.5872], ["C", 0.1643, 0.1684, 0.5845], ["C", 0.3324, 0.5018, 0.5845], ["C", 0.5005, 0.8358, 0.5859], ["C", 0.4932, 0.3322, 0.5851], ["C", 0.6645, 0.6655, 0.587], ["C", 0.8297, 0.9999, 0.5841], ["C", 0.6644, 0.169, 0.5851], ["C", 0.8314, 0.503, 0.5858], ["C", 0.9988, 0.834, 0.5856], ["C", 0.9974, 0.3341, 0.5844], ["Si", 0.1649, 0.6667, 0.5437], ["Si", 0.3324, 0.9995, 0.545], ["Si", 0.1662, 0.1665, 0.5436], ["Si", 0.3335, 0.4999, 0.5428], ["Si", 0.501, 0.8348, 0.5435], ["Si", 0.4988, 0.333, 0.5439], ["Si", 0.6673, 0.6664, 0.5447], ["Si", 0.8327, 0.9996, 0.5435], ["Si", 0.666, 0.1673, 0.544], ["Si", 0.833, 0.5009, 0.5445], ["Si", 0.9999, 0.833, 0.5446], ["Si", 0.999, 0.3332, 0.5435], ["C", 0.1667, 0.5, 0.5302], ["C", 0.3333, 0.8333, 0.5302], ["C", 0.1667, 1.0, 0.5302], ["C", 0.3333, 0.3333, 0.5302], ["C", 0.5, 0.6667, 0.5302], ["C", 0.5, 0.1667, 0.5302], ["C", 0.6667, 0.5, 0.5302], ["C", 0.8333, 0.8333, 0.5302], ["C", 0.6667, 1.0, 0.5302], ["C", 0.8333, 0.3333, 0.5302], ["C", 0.0, 0.6667, 0.5302], ["C", 0.0, 0.1667, 0.5302], ["Si", 0.1667, 0.5, 0.4888], ["Si", 0.3333, 0.8333, 0.4888], ["Si", 0.1667, 1.0, 0.4888], ["Si", 0.3333, 0.3333, 0.4888], ["Si", 0.5, 0.6667, 0.4888], ["Si", 0.5, 0.1667, 0.4888], ["Si", 0.6667, 0.5, 0.4888], ["Si", 0.8333, 0.8333, 0.4888], ["Si", 0.6667, 1.0, 0.4888], ["Si", 0.8333, 0.3333, 0.4888], ["Si", 0.0, 0.6667, 0.4888], ["Si", 0.0, 0.1667, 0.4888], ["C", 0.1667, 0.6667, 0.475], ["C", 0.3333, 0.0, 0.475], ["C", 0.1667, 0.1667, 0.475], ["C", 0.3333, 0.5, 0.475], ["C", 0.5, 0.8333, 0.475], ["C", 0.5, 0.3333, 0.475], ["C", 0.6667, 0.6667, 0.475], ["C", 0.8333, 0.0, 0.475], ["C", 0.6667, 0.1667, 0.475], ["C", 0.8333, 0.5, 0.475], ["C", 0.0, 0.8333, 0.475], ["C", 0.0, 0.3333, 0.475], ["Si", 0.1667, 0.6667, 0.4338], ["Si", 0.3333, 0.0, 0.4338], ["Si", 0.1667, 0.1667, 0.4338], ["Si", 0.3333, 0.5, 0.4338], ["Si", 0.5, 0.8333, 0.4338], ["Si", 0.5, 0.3333, 0.4338], ["Si", 0.6667, 0.6667, 0.4338], ["Si", 0.8333, 0.0, 0.4338], ["Si", 0.6667, 0.1667, 0.4338], ["Si", 0.8333, 0.5, 0.4338], ["Si", 0.0, 0.8333, 0.4338], ["Si", 0.0, 0.3333, 0.4338], ["C", 1.0, 0.5, 0.4202], ["C", 0.1667, 0.8333, 0.4202], ["C", 0.0, 0.0, 0.4202], ["C", 0.1667, 0.3333, 0.4202], ["C", 0.3333, 0.6667, 0.4202], ["C", 0.3333, 0.1667, 0.4202], ["C", 0.5, 0.5, 0.4202], ["C", 0.6667, 0.8333, 0.4202], ["C", 0.5, 1.0, 0.4202], ["C", 0.6667, 0.3333, 0.4202], ["C", 0.8333, 0.6667, 0.4202], ["C", 0.8333, 0.1667, 0.4202], ["Si", 1.0, 0.5, 0.3788], ["Si", 0.1667, 0.8333, 0.3788], ["Si", 0.0, 0.0, 0.3788], ["Si", 0.1667, 0.3333, 0.3788], ["Si", 0.3333, 0.6667, 0.3788], ["Si", 0.3333, 0.1667, 0.3788], ["Si", 0.5, 0.5, 0.3788], ["Si", 0.6667, 0.8333, 0.3788], ["Si", 0.5, 1.0, 0.3788], ["Si", 0.6667, 0.3333, 0.3788], ["Si", 0.8333, 0.6667, 0.3788], ["Si", 0.8333, 0.1667, 0.3788], ["C", 0.1667, 0.6667, 0.365], ["C", 0.3333, 0.0, 0.365], ["C", 0.1667, 0.1667, 0.365], ["C", 0.3333, 0.5, 0.365], ["C", 0.5, 0.8333, 0.365], ["C", 0.5, 0.3333, 0.365], ["C", 0.6667, 0.6667, 0.365], ["C", 0.8333, 0.0, 0.365], ["C", 0.6667, 0.1667, 0.365], ["C", 0.8333, 0.5, 0.365], ["C", 0.0, 0.8333, 0.365], ["C", 0.0, 0.3333, 0.365], ["H", 0.1667, 0.6667, 0.3416], ["H", 0.3333, 0.0, 0.3416], ["H", 0.1667, 0.1667, 0.3416], ["H", 0.3333, 0.5, 0.3416], ["H", 0.5, 0.8333, 0.3416], ["H", 0.5, 0.3333, 0.3416], ["H", 0.6667, 0.6667, 0.3416], ["H", 0.8333, 0.0, 0.3416], ["H", 0.6667, 0.1667, 0.3416], ["H", 0.8333, 0.5, 0.3416], ["H", 0.0, 0.8333, 0.3416], ["H", 0.0, 0.3333, 0.3416], ["Si", 0.9977, 0.5006, 0.0003], ["Si", 0.1685, 0.835, 0.9982], ["Si", 0.0001, 0.0022, 0.9991], ["Si", 0.1692, 0.34, 0.9988], ["Si", 0.3317, 0.6697, 0.0002], ["Si", 0.3316, 0.1693, 0.0005], ["Si", 0.499, 0.5036, 0.9995], ["Si", 0.6685, 0.8381, 0.9993], ["Si", 0.4985, 0.0021, 0.0071], ["Si", 0.6649, 0.3404, 0.9984], ["Si", 0.842, 0.6761, 0.9981], ["Si", 0.8374, 0.1674, 0.9994], ["C", 0.1651, 0.6671, 0.0135], ["C", 0.3335, 0.0041, 0.0143], ["C", 0.1661, 0.171, 0.0128], ["C", 0.3339, 0.5036, 0.0138], ["C", 0.5001, 0.8356, 0.014], ["C", 0.499, 0.3363, 0.0136], ["C", 0.6681, 0.6699, 0.012], ["C", 0.834, 0.0023, 0.0138], ["C", 0.6689, 0.1711, 0.0116], ["C", 0.8321, 0.5027, 0.0134], ["C", 0.004, 0.8393, 0.014], ["C", 0.0004, 0.3345, 0.0134], ["Si", 0.1655, 0.6663, 0.0547], ["Si", 0.3324, 0.0004, 0.0558], ["Si", 0.1662, 0.1675, 0.0546], ["Si", 0.333, 0.5, 0.0549], ["Si", 0.4999, 0.833, 0.0558], ["Si", 0.5002, 0.3346, 0.0548], ["Si", 0.6675, 0.6673, 0.0541], ["Si", 0.8341, 0.0002, 0.0549], ["Si", 0.6679, 0.1683, 0.0552], ["Si", 0.8331, 0.5011, 0.0546], ["Si", 0.0004, 0.8341, 0.0546], ["Si", 0.0006, 0.3334, 0.0548], ["C", 0.1667, 0.5, 0.0687], ["C", 0.3333, 0.8333, 0.0687], ["C", 0.1667, 1.0, 0.0687], ["C", 0.3333, 0.3333, 0.0687], ["C", 0.5, 0.6667, 0.0687], ["C", 0.5, 0.1667, 0.0687], ["C", 0.6667, 0.5, 0.0687], ["C", 0.8333, 0.8333, 0.0687], ["C", 0.6667, 1.0, 0.0687], ["C", 0.8333, 0.3333, 0.0687], ["C", 0.0, 0.6667, 0.0687], ["C", 0.0, 0.1667, 0.0687], ["Si", 0.1667, 0.5, 0.11], ["Si", 0.3333, 0.8333, 0.11], ["Si", 0.1667, 1.0, 0.11], ["Si", 0.3333, 0.3333, 0.11], ["Si", 0.5, 0.6667, 0.11], ["Si", 0.5, 0.1667, 0.11], ["Si", 0.6667, 0.5, 0.11], ["Si", 0.8333, 0.8333, 0.11], ["Si", 0.6667, 1.0, 0.11], ["Si", 0.8333, 0.3333, 0.11], ["Si", 0.0, 0.6667, 0.11], ["Si", 0.0, 0.1667, 0.11], ["C", 0.1667, 0.6667, 0.1238], ["C", 0.3333, 0.0, 0.1238], ["C", 0.1667, 0.1667, 0.1238], ["C", 0.3333, 0.5, 0.1238], ["C", 0.5, 0.8333, 0.1238], ["C", 0.5, 0.3333, 0.1238], ["C", 0.6667, 0.6667, 0.1238], ["C", 0.8333, 0.0, 0.1238], ["C", 0.6667, 0.1667, 0.1238], ["C", 0.8333, 0.5, 0.1238], ["C", 0.0, 0.8333, 0.1238], ["C", 0.0, 0.3333, 0.1238], ["Si", 0.1667, 0.6667, 0.1651], ["Si", 0.3333, 0.0, 0.1651], ["Si", 0.1667, 0.1667, 0.1651], ["Si", 0.3333, 0.5, 0.1651], ["Si", 0.5, 0.8333, 0.1651], ["Si", 0.5, 0.3333, 0.1651], ["Si", 0.6667, 0.6667, 0.1651], ["Si", 0.8333, 0.0, 0.1651], ["Si", 0.6667, 0.1667, 0.1651], ["Si", 0.8333, 0.5, 0.1651], ["Si", 0.0, 0.8333, 0.1651], ["Si", 0.0, 0.3333, 0.1651], ["C", 1.0, 0.5, 0.1787], ["C", 0.1667, 0.8333, 0.1787], ["C", 0.0, 0.0, 0.1787], ["C", 0.1667, 0.3333, 0.1787], ["C", 0.3333, 0.6667, 0.1787], ["C", 0.3333, 0.1667, 0.1787], ["C", 0.5, 0.5, 0.1787], ["C", 0.6667, 0.8333, 0.1787], ["C", 0.5, 1.0, 0.1787], ["C", 0.6667, 0.3333, 0.1787], ["C", 0.8333, 0.6667, 0.1787], ["C", 0.8333, 0.1667, 0.1787], ["Si", 1.0, 0.5, 0.2201], ["Si", 0.1667, 0.8333, 0.2201], ["Si", 0.0, 0.0, 0.2201], ["Si", 0.1667, 0.3333, 0.2201], ["Si", 0.3333, 0.6667, 0.2201], ["Si", 0.3333, 0.1667, 0.2201], ["Si", 0.5, 0.5, 0.2201], ["Si", 0.6667, 0.8333, 0.2201], ["Si", 0.5, 1.0, 0.2201], ["Si", 0.6667, 0.3333, 0.2201], ["Si", 0.8333, 0.6667, 0.2201], ["Si", 0.8333, 0.1667, 0.2201], ["C", 0.1667, 0.6667, 0.2339], ["C", 0.3333, 0.0, 0.2339], ["C", 0.1667, 0.1667, 0.2339], ["C", 0.3333, 0.5, 0.2339], ["C", 0.5, 0.8333, 0.2339], ["C", 0.5, 0.3333, 0.2339], ["C", 0.6667, 0.6667, 0.2339], ["C", 0.8333, 0.0, 0.2339], ["C", 0.6667, 0.1667, 0.2339], ["C", 0.8333, 0.5, 0.2339], ["C", 0.0, 0.8333, 0.2339], ["C", 0.0, 0.3333, 0.2339], ["H", 0.1667, 0.6667, 0.2573], ["H", 0.3333, 0.0, 0.2573], ["H", 0.1667, 0.1667, 0.2573], ["H", 0.3333, 0.5, 0.2573], ["H", 0.5, 0.8333, 0.2573], ["H", 0.5, 0.3333, 0.2573], ["H", 0.6667, 0.6667, 0.2573], ["H", 0.8333, 0.0, 0.2573], ["H", 0.6667, 0.1667, 0.2573], ["H", 0.8333, 0.5, 0.2573], ["H", 0.0, 0.8333, 0.2573], ["H", 0.0, 0.3333, 0.2573], ["O", 0.758, 0.4491, 0.6863], ["N", 0.4458, 0.5989, 0.8434], ["O", 0.1321, 0.0133, 0.6836], ["O", 0.1756, 0.3562, 0.6322], ["O", 0.6391, 0.0492, 0.917], ["N", 0.9346, 0.1633, 0.9062], ["Si", 0.2738, 0.1455, 0.6701], ["Hf", 0.0047, 0.3309, 0.9344], ["N", 0.9065, 0.8009, 0.7674], ["Hf", 0.4796, 0.0379, 0.7093], ["O", 0.5903, 0.2395, 0.7978], ["N", 0.8701, 0.69, 0.9617], ["Hf", 0.3555, 0.5567, 0.934], ["O", 0.7538, 0.5392, 0.7986], ["N", 0.4187, 0.9665, 0.8762], ["N", 0.3329, 0.6361, 0.7321], ["O", 0.0961, 0.8827, 0.82], ["Hf", 0.8313, 0.5132, 0.9403], ["O", 0.5252, 0.0042, 0.6356], ["Hf", 0.8698, 0.1674, 0.8658], ["O", 0.3133, 0.1597, 0.635], ["O", 0.3909, 0.3444, 0.7383], ["O", 0.9012, 0.5242, 0.8503], ["Hf", 0.0554, 0.8776, 0.9393], ["O", 0.3462, 0.6754, 0.9652], ["Hf", 0.5305, 0.544, 0.8801], ["O", 0.4791, 0.1873, 0.9037], ["Si", 0.7934, 0.8565, 0.7787], ["O", 0.6781, 0.8479, 0.6353], ["N", 0.4883, 0.6921, 0.902], ["Hf", 0.4614, 0.7956, 0.7665], ["O", 0.9695, 0.6948, 0.9031], ["O", 0.1184, 0.6381, 0.699], ["O", 0.4456, 0.1059, 0.7458], ["O", 0.8596, 0.0225, 0.7669], ["O", 0.2333, 0.6596, 0.8548], ["O", 0.5851, 0.4343, 0.8466], ["N", 0.0904, 0.3511, 0.7444], ["O", 0.2698, 0.8106, 0.7658], ["Si", 0.325, 0.0547, 0.8845], ["Si", 0.824, 0.7106, 0.896], ["Hf", 0.9836, 0.2553, 0.7824], ["N", 0.8261, 0.9842, 0.6904], ["O", 0.9802, 0.4788, 0.9642], ["O", 0.0538, 0.4533, 0.7979], ["Si", 0.2878, 0.6771, 0.6977], ["O", 0.6942, 0.5477, 0.9088], ["Hf", 0.7238, 0.3736, 0.8345], ["O", 0.7404, 0.5376, 0.7407], ["O", 0.7769, 0.2082, 0.7615], ["O", 0.0469, 0.3783, 0.8578], ["O", 0.9929, 0.0075, 0.6325], ["O", 0.835, 0.1677, 0.6331], ["Hf", 0.697, 0.0193, 0.6583], ["Hf", 0.0465, 0.5513, 0.88], ["O", 0.6678, 0.8561, 0.9643], ["O", 0.8025, 0.2127, 0.8159], ["Si", 0.7882, 0.8783, 0.8493], ["Hf", 0.4216, 0.2477, 0.7705], ["O", 0.331, 0.1724, 0.9647], ["Hf", 0.7864, 0.073, 0.7253], ["O", 0.4651, 0.4815, 0.6357], ["O", 0.7709, 0.835, 0.8143], ["O", 0.9839, 0.4873, 0.6348], ["N", 0.3091, 0.3144, 0.6792], ["O", 0.1869, 0.9916, 0.9047], ["O", 0.224, 0.091, 0.7841], ["Hf", 0.1237, 0.8668, 0.779], ["O", 0.431, 0.1634, 0.6828], ["Si", 0.5728, 0.1032, 0.8922], ["O", 0.1314, 0.2622, 0.8129], ["Si", 0.3063, 0.4348, 0.6556], ["O", 0.8491, 0.166, 0.9631], ["N", 0.19, 0.8511, 0.9626], ["O", 0.5846, 0.9363, 0.7338], ["O", 0.8518, 0.8534, 0.914], ["N", 0.7532, 0.7173, 0.8636], ["O", 0.6432, 0.342, 0.6333], ["Hf", 0.1487, 0.0875, 0.8284], ["O", 0.6967, 0.2214, 0.8689], ["O", 0.5651, 0.9735, 0.7923], ["O", 0.6004, 0.5552, 0.6936], ["O", 0.8972, 0.7214, 0.6952], ["O", 0.3888, 0.3991, 0.9093], ["Hf", 0.4619, 0.7943, 0.868], ["N", 0.3026, 0.5536, 0.6776], ["Hf", 0.4734, 0.3163, 0.9393], ["Si", 0.671, 0.1451, 0.7907], ["O", 0.4795, 0.4913, 0.963], ["O", 0.9978, 0.6292, 0.7661], ["O", 0.1709, 0.5078, 0.9128], ["O", 0.9547, 0.0297, 0.8491], ["O", 0.3874, 0.8485, 0.69], ["Hf", 0.9999, 0.6354, 0.6631], ["O", 0.4408, 0.4123, 0.7955], ["O", 0.3171, 0.6188, 0.791], ["O", 0.9936, 0.004, 0.9631], ["O", 0.6844, 0.1375, 0.695], ["N", 0.1354, 0.7987, 0.6391], ["Hf", 0.2227, 0.4971, 0.8285], ["O", 0.8383, 0.6812, 0.6378], ["N", 0.6561, 0.3493, 0.9608], ["O", 0.6211, 0.7358, 0.7724], ["N", 0.6849, 0.9468, 0.8605], ["Hf", 0.1495, 0.5688, 0.7602], ["Si", 0.7511, 0.5745, 0.7059], ["Hf", 0.5582, 0.3823, 0.6675], ["O", 0.8971, 0.4114, 0.9097], ["Hf", 0.2835, 0.4223, 0.7188], ["O", 0.3011, 0.1382, 0.8567], ["Si", 0.8413, 0.6187, 0.7686], ["Hf", 0.5861, 0.5794, 0.8144], ["O", 0.1724, 0.3584, 0.9625], ["Hf", 0.7829, 0.9893, 0.9317], ["Hf", 0.9287, 0.894, 0.6686]]}, "structure_after_r2scan": {"lattice_angstrom": [[9.228, 5.328, 0.0], [-9.228, 5.328, 0.0], [0.0, 0.0, 45.761]], "sites_fractional": [["Si", 0.9952, 0.4939, 0.5994], ["Si", 0.1608, 0.8285, 0.6031], ["Si", 0.9978, 0.9996, 0.5978], ["Si", 0.1632, 0.3319, 0.5973], ["Si", 0.3312, 0.6673, 0.5916], ["Si", 0.3276, 0.1612, 0.5992], ["Si", 0.4965, 0.4965, 0.5988], ["Si", 0.6687, 0.8323, 0.5994], ["Si", 0.502, 0.0021, 0.6008], ["Si", 0.6638, 0.3338, 0.5984], ["Si", 0.8357, 0.6688, 0.6017], ["Si", 0.8336, 0.1667, 0.5976], ["C", 0.1629, 0.6641, 0.5858], ["C", 0.3314, 0.9959, 0.5872], ["C", 0.1655, 0.1666, 0.5847], ["C", 0.333, 0.5002, 0.5846], ["C", 0.5007, 0.8337, 0.5858], ["C", 0.4945, 0.3305, 0.5852], ["C", 0.6652, 0.6635, 0.5869], ["C", 0.8308, 0.9985, 0.5842], ["C", 0.6658, 0.1676, 0.5852], ["C", 0.8323, 0.5012, 0.5858], ["C", 0.9993, 0.8327, 0.5856], ["C", 0.9989, 0.3323, 0.5844], ["Si", 0.1653, 0.6666, 0.5437], ["Si", 0.3327, 0.9991, 0.5451], ["Si", 0.1662, 0.166, 0.5437], ["Si", 0.3336, 0.4998, 0.5428], ["Si", 0.5007, 0.8342, 0.5435], ["Si", 0.499, 0.3326, 0.544], ["Si", 0.6674, 0.666, 0.5446], ["Si", 0.8329, 0.9993, 0.5437], ["Si", 0.6661, 0.167, 0.5441], ["Si", 0.8332, 0.5005, 0.5445], ["Si", 0.0, 0.8329, 0.5446], ["Si", 0.9992, 0.3327, 0.5436], ["C", 0.1667, 0.5, 0.5302], ["C", 0.3333, 0.8333, 0.5302], ["C", 0.1667, 1.0, 0.5302], ["C", 0.3333, 0.3333, 0.5302], ["C", 0.5, 0.6667, 0.5302], ["C", 0.5, 0.1667, 0.5302], ["C", 0.6667, 0.5, 0.5302], ["C", 0.8333, 0.8333, 0.5302], ["C", 0.6667, 1.0, 0.5302], ["C", 0.8333, 0.3333, 0.5302], ["C", 0.0, 0.6667, 0.5302], ["C", 0.0, 0.1667, 0.5302], ["Si", 0.1667, 0.5, 0.4888], ["Si", 0.3333, 0.8333, 0.4888], ["Si", 0.1667, 1.0, 0.4888], ["Si", 0.3333, 0.3333, 0.4888], ["Si", 0.5, 0.6667, 0.4888], ["Si", 0.5, 0.1667, 0.4888], ["Si", 0.6667, 0.5, 0.4888], ["Si", 0.8333, 0.8333, 0.4888], ["Si", 0.6667, 1.0, 0.4888], ["Si", 0.8333, 0.3333, 0.4888], ["Si", 0.0, 0.6667, 0.4888], ["Si", 0.0, 0.1667, 0.4888], ["C", 0.1667, 0.6667, 0.475], ["C", 0.3333, 0.0, 0.475], ["C", 0.1667, 0.1667, 0.475], ["C", 0.3333, 0.5, 0.475], ["C", 0.5, 0.8333, 0.475], ["C", 0.5, 0.3333, 0.475], ["C", 0.6667, 0.6667, 0.475], ["C", 0.8333, 0.0, 0.475], ["C", 0.6667, 0.1667, 0.475], ["C", 0.8333, 0.5, 0.475], ["C", 0.0, 0.8333, 0.475], ["C", 0.0, 0.3333, 0.475], ["Si", 0.1667, 0.6667, 0.4338], ["Si", 0.3333, 0.0, 0.4338], ["Si", 0.1667, 0.1667, 0.4338], ["Si", 0.3333, 0.5, 0.4338], ["Si", 0.5, 0.8333, 0.4338], ["Si", 0.5, 0.3333, 0.4338], ["Si", 0.6667, 0.6667, 0.4338], ["Si", 0.8333, 0.0, 0.4338], ["Si", 0.6667, 0.1667, 0.4338], ["Si", 0.8333, 0.5, 0.4338], ["Si", 0.0, 0.8333, 0.4338], ["Si", 0.0, 0.3333, 0.4338], ["C", 1.0, 0.5, 0.4202], ["C", 0.1667, 0.8333, 0.4202], ["C", 0.0, 0.0, 0.4202], ["C", 0.1667, 0.3333, 0.4202], ["C", 0.3333, 0.6667, 0.4202], ["C", 0.3333, 0.1667, 0.4202], ["C", 0.5, 0.5, 0.4202], ["C", 0.6667, 0.8333, 0.4202], ["C", 0.5, 1.0, 0.4202], ["C", 0.6667, 0.3333, 0.4202], ["C", 0.8333, 0.6667, 0.4202], ["C", 0.8333, 0.1667, 0.4202], ["Si", 1.0, 0.5, 0.3788], ["Si", 0.1667, 0.8333, 0.3788], ["Si", 0.0, 0.0, 0.3788], ["Si", 0.1667, 0.3333, 0.3788], ["Si", 0.3333, 0.6667, 0.3788], ["Si", 0.3333, 0.1667, 0.3788], ["Si", 0.5, 0.5, 0.3788], ["Si", 0.6667, 0.8333, 0.3788], ["Si", 0.5, 1.0, 0.3788], ["Si", 0.6667, 0.3333, 0.3788], ["Si", 0.8333, 0.6667, 0.3788], ["Si", 0.8333, 0.1667, 0.3788], ["C", 0.1667, 0.6667, 0.365], ["C", 0.3333, 0.0, 0.365], ["C", 0.1667, 0.1667, 0.365], ["C", 0.3333, 0.5, 0.365], ["C", 0.5, 0.8333, 0.365], ["C", 0.5, 0.3333, 0.365], ["C", 0.6667, 0.6667, 0.365], ["C", 0.8333, 0.0, 0.365], ["C", 0.6667, 0.1667, 0.365], ["C", 0.8333, 0.5, 0.365], ["C", 0.0, 0.8333, 0.365], ["C", 0.0, 0.3333, 0.365], ["H", 0.1667, 0.6667, 0.3416], ["H", 0.3333, 0.0, 0.3416], ["H", 0.1667, 0.1667, 0.3416], ["H", 0.3333, 0.5, 0.3416], ["H", 0.5, 0.8333, 0.3416], ["H", 0.5, 0.3333, 0.3416], ["H", 0.6667, 0.6667, 0.3416], ["H", 0.8333, 0.0, 0.3416], ["H", 0.6667, 0.1667, 0.3416], ["H", 0.8333, 0.5, 0.3416], ["H", 0.0, 0.8333, 0.3416], ["H", 0.0, 0.3333, 0.3416], ["Si", 0.9985, 0.4974, 0.0005], ["Si", 0.1701, 0.8338, 0.9985], ["Si", 1.0, 0.9995, 0.9992], ["Si", 0.17, 0.3375, 0.999], ["Si", 0.3327, 0.6674, 0.0001], ["Si", 0.3324, 0.167, 0.0005], ["Si", 0.4994, 0.5009, 0.9996], ["Si", 0.6687, 0.8354, 0.9996], ["Si", 0.4989, 0.9999, 0.0067], ["Si", 0.6657, 0.3376, 0.9985], ["Si", 0.8428, 0.6729, 0.9981], ["Si", 0.838, 0.1648, 0.9993], ["C", 0.1658, 0.665, 0.0134], ["C", 0.3344, 0.0023, 0.0145], ["C", 0.1664, 0.1683, 0.0128], ["C", 0.3348, 0.5017, 0.0138], ["C", 0.5005, 0.8338, 0.014], ["C", 0.4996, 0.3343, 0.0137], ["C", 0.6687, 0.6675, 0.0121], ["C", 0.8343, 0.9999, 0.0139], ["C", 0.6694, 0.1687, 0.0117], ["C", 0.8332, 0.5003, 0.0135], ["C", 0.0042, 0.8372, 0.014], ["C", 0.0012, 0.3321, 0.0136], ["Si", 0.1656, 0.6658, 0.0546], ["Si", 0.3327, 0.0001, 0.0558], ["Si", 0.1663, 0.167, 0.0545], ["Si", 0.3331, 0.4997, 0.0548], ["Si", 0.4998, 0.8328, 0.0557], ["Si", 0.5002, 0.3342, 0.0548], ["Si", 0.6676, 0.6667, 0.0541], ["Si", 0.8342, 0.9997, 0.0548], ["Si", 0.6676, 0.1676, 0.0551], ["Si", 0.8331, 0.5006, 0.0545], ["Si", 0.0004, 0.8336, 0.0546], ["Si", 0.0007, 0.3328, 0.0548], ["C", 0.1667, 0.5, 0.0687], ["C", 0.3333, 0.8333, 0.0687], ["C", 0.1667, 1.0, 0.0687], ["C", 0.3333, 0.3333, 0.0687], ["C", 0.5, 0.6667, 0.0687], ["C", 0.5, 0.1667, 0.0687], ["C", 0.6667, 0.5, 0.0687], ["C", 0.8333, 0.8333, 0.0687], ["C", 0.6667, 1.0, 0.0687], ["C", 0.8333, 0.3333, 0.0687], ["C", 0.0, 0.6667, 0.0687], ["C", 0.0, 0.1667, 0.0687], ["Si", 0.1667, 0.5, 0.11], ["Si", 0.3333, 0.8333, 0.11], ["Si", 0.1667, 1.0, 0.11], ["Si", 0.3333, 0.3333, 0.11], ["Si", 0.5, 0.6667, 0.11], ["Si", 0.5, 0.1667, 0.11], ["Si", 0.6667, 0.5, 0.11], ["Si", 0.8333, 0.8333, 0.11], ["Si", 0.6667, 1.0, 0.11], ["Si", 0.8333, 0.3333, 0.11], ["Si", 0.0, 0.6667, 0.11], ["Si", 0.0, 0.1667, 0.11], ["C", 0.1667, 0.6667, 0.1238], ["C", 0.3333, 0.0, 0.1238], ["C", 0.1667, 0.1667, 0.1238], ["C", 0.3333, 0.5, 0.1238], ["C", 0.5, 0.8333, 0.1238], ["C", 0.5, 0.3333, 0.1238], ["C", 0.6667, 0.6667, 0.1238], ["C", 0.8333, 0.0, 0.1238], ["C", 0.6667, 0.1667, 0.1238], ["C", 0.8333, 0.5, 0.1238], ["C", 0.0, 0.8333, 0.1238], ["C", 0.0, 0.3333, 0.1238], ["Si", 0.1667, 0.6667, 0.1651], ["Si", 0.3333, 0.0, 0.1651], ["Si", 0.1667, 0.1667, 0.1651], ["Si", 0.3333, 0.5, 0.1651], ["Si", 0.5, 0.8333, 0.1651], ["Si", 0.5, 0.3333, 0.1651], ["Si", 0.6667, 0.6667, 0.1651], ["Si", 0.8333, 0.0, 0.1651], ["Si", 0.6667, 0.1667, 0.1651], ["Si", 0.8333, 0.5, 0.1651], ["Si", 0.0, 0.8333, 0.1651], ["Si", 0.0, 0.3333, 0.1651], ["C", 1.0, 0.5, 0.1787], ["C", 0.1667, 0.8333, 0.1787], ["C", 0.0, 0.0, 0.1787], ["C", 0.1667, 0.3333, 0.1787], ["C", 0.3333, 0.6667, 0.1787], ["C", 0.3333, 0.1667, 0.1787], ["C", 0.5, 0.5, 0.1787], ["C", 0.6667, 0.8333, 0.1787], ["C", 0.5, 1.0, 0.1787], ["C", 0.6667, 0.3333, 0.1787], ["C", 0.8333, 0.6667, 0.1787], ["C", 0.8333, 0.1667, 0.1787], ["Si", 1.0, 0.5, 0.2201], ["Si", 0.1667, 0.8333, 0.2201], ["Si", 0.0, 0.0, 0.2201], ["Si", 0.1667, 0.3333, 0.2201], ["Si", 0.3333, 0.6667, 0.2201], ["Si", 0.3333, 0.1667, 0.2201], ["Si", 0.5, 0.5, 0.2201], ["Si", 0.6667, 0.8333, 0.2201], ["Si", 0.5, 1.0, 0.2201], ["Si", 0.6667, 0.3333, 0.2201], ["Si", 0.8333, 0.6667, 0.2201], ["Si", 0.8333, 0.1667, 0.2201], ["C", 0.1667, 0.6667, 0.2339], ["C", 0.3333, 0.0, 0.2339], ["C", 0.1667, 0.1667, 0.2339], ["C", 0.3333, 0.5, 0.2339], ["C", 0.5, 0.8333, 0.2339], ["C", 0.5, 0.3333, 0.2339], ["C", 0.6667, 0.6667, 0.2339], ["C", 0.8333, 0.0, 0.2339], ["C", 0.6667, 0.1667, 0.2339], ["C", 0.8333, 0.5, 0.2339], ["C", 0.0, 0.8333, 0.2339], ["C", 0.0, 0.3333, 0.2339], ["H", 0.1667, 0.6667, 0.2573], ["H", 0.3333, 0.0, 0.2573], ["H", 0.1667, 0.1667, 0.2573], ["H", 0.3333, 0.5, 0.2573], ["H", 0.5, 0.8333, 0.2573], ["H", 0.5, 0.3333, 0.2573], ["H", 0.6667, 0.6667, 0.2573], ["H", 0.8333, 0.0, 0.2573], ["H", 0.6667, 0.1667, 0.2573], ["H", 0.8333, 0.5, 0.2573], ["H", 0.0, 0.8333, 0.2573], ["H", 0.0, 0.3333, 0.2573], ["O", 0.7616, 0.4437, 0.6859], ["N", 0.4521, 0.59, 0.8431], ["O", 0.1376, 0.0085, 0.6838], ["O", 0.178, 0.3511, 0.6325], ["O", 0.6418, 0.0422, 0.9179], ["N", 0.9389, 0.155, 0.9066], ["Si", 0.2793, 0.1398, 0.67], ["Hf", 0.0076, 0.3243, 0.9346], ["N", 0.9126, 0.7897, 0.7682], ["Hf", 0.4852, 0.0304, 0.7088], ["O", 0.5924, 0.227, 0.7974], ["N", 0.8745, 0.6839, 0.9617], ["Hf", 0.3607, 0.5537, 0.934], ["O", 0.7584, 0.5272, 0.7985], ["N", 0.4225, 0.9565, 0.8767], ["N", 0.3363, 0.6274, 0.7318], ["O", 0.1023, 0.8704, 0.8207], ["Hf", 0.8355, 0.5074, 0.9402], ["O", 0.528, 0.0014, 0.6357], ["Hf", 0.8755, 0.1582, 0.866], ["O", 0.3176, 0.1556, 0.635], ["O", 0.3952, 0.3349, 0.7384], ["O", 0.9037, 0.5108, 0.8504], ["Hf", 0.0574, 0.8732, 0.9392], ["O", 0.3481, 0.6717, 0.9651], ["Hf", 0.5343, 0.5341, 0.8799], ["O", 0.4812, 0.1778, 0.9041], ["Si", 0.7987, 0.846, 0.7787], ["O", 0.677, 0.8426, 0.635], ["N", 0.4943, 0.6856, 0.9016], ["Hf", 0.4682, 0.7867, 0.7661], ["O", 0.9732, 0.6877, 0.9035], ["O", 0.1207, 0.629, 0.6985], ["O", 0.4451, 0.0914, 0.7455], ["O", 0.8646, 0.0115, 0.7667], ["O", 0.2374, 0.6475, 0.8543], ["O", 0.59, 0.4251, 0.8467], ["N", 0.098, 0.3406, 0.7446], ["O", 0.2755, 0.7977, 0.7672], ["Si", 0.329, 0.0449, 0.8846], ["Si", 0.8277, 0.7019, 0.8959], ["Hf", 0.9892, 0.2434, 0.7824], ["N", 0.8302, 0.9771, 0.6899], ["O", 0.9815, 0.473, 0.9646], ["O", 0.0597, 0.4411, 0.7979], ["Si", 0.2904, 0.6687, 0.6976], ["O", 0.6973, 0.5393, 0.9089], ["Hf", 0.7265, 0.3624, 0.8343], ["O", 0.7483, 0.5272, 0.7405], ["O", 0.7823, 0.1985, 0.7617], ["O", 0.0521, 0.3677, 0.8582], ["O", 0.9948, 0.0047, 0.6329], ["O", 0.8385, 0.1655, 0.6332], ["Hf", 0.7007, 0.015, 0.6577], ["Hf", 0.0516, 0.5414, 0.8797], ["O", 0.668, 0.8498, 0.9645], ["O", 0.8063, 0.2027, 0.8162], ["Si", 0.7935, 0.8689, 0.8494], ["Hf", 0.4244, 0.2348, 0.7704], ["O", 0.3342, 0.1702, 0.9647], ["Hf", 0.793, 0.0669, 0.7249], ["O", 0.4682, 0.4786, 0.6357], ["O", 0.7745, 0.8267, 0.8142], ["O", 0.9883, 0.4844, 0.6346], ["N", 0.3142, 0.3088, 0.6789], ["O", 0.1894, 0.9827, 0.9043], ["O", 0.228, 0.0783, 0.7845], ["Hf", 0.1301, 0.8554, 0.7796], ["O", 0.4365, 0.1588, 0.6829], ["Si", 0.576, 0.0942, 0.8926], ["O", 0.1344, 0.2486, 0.8132], ["Si", 0.3102, 0.4295, 0.6553], ["O", 0.8517, 0.1614, 0.9632], ["N", 0.1939, 0.8534, 0.9629], ["O", 0.5897, 0.9282, 0.7334], ["O", 0.8513, 0.8429, 0.9143], ["N", 0.7593, 0.708, 0.8634], ["O", 0.6469, 0.3384, 0.6334], ["Hf", 0.1529, 0.0745, 0.8286], ["O", 0.7002, 0.211, 0.8693], ["O", 0.5717, 0.9629, 0.7924], ["O", 0.6032, 0.5476, 0.6946], ["O", 0.9009, 0.716, 0.6955], ["O", 0.3929, 0.3948, 0.9095], ["Hf", 0.4673, 0.7846, 0.8672], ["N", 0.3097, 0.5486, 0.6776], ["Hf", 0.4767, 0.3111, 0.9392], ["Si", 0.6761, 0.1351, 0.7908], ["O", 0.4809, 0.486, 0.9632], ["O", 0.0039, 0.6179, 0.7668], ["O", 0.1752, 0.5001, 0.9129], ["O", 0.9602, 0.0182, 0.8498], ["O", 0.3885, 0.8408, 0.6902], ["Hf", 0.0033, 0.6305, 0.6627], ["O", 0.4439, 0.3971, 0.796], ["O", 0.3254, 0.606, 0.7908], ["O", 0.9918, 0.9973, 0.963], ["O", 0.6909, 0.1313, 0.6951], ["N", 0.1374, 0.7969, 0.6393], ["Hf", 0.2281, 0.4852, 0.8282], ["O", 0.8401, 0.6769, 0.6379], ["N", 0.6587, 0.3464, 0.9609], ["O", 0.6264, 0.724, 0.7722], ["N", 0.6906, 0.9376, 0.8609], ["Hf", 0.1562, 0.5585, 0.7607], ["Si", 0.7559, 0.5679, 0.706], ["Hf", 0.5613, 0.3774, 0.6672], ["O", 0.9021, 0.4053, 0.9099], ["Hf", 0.2907, 0.4156, 0.7187], ["O", 0.3067, 0.1288, 0.8566], ["Si", 0.8477, 0.6078, 0.7687], ["Hf", 0.5892, 0.5685, 0.8137], ["O", 0.1744, 0.3541, 0.9628], ["Hf", 0.7854, 0.9805, 0.9319], ["Hf", 0.934, 0.8885, 0.6684]]}, "definitions": "The barrier for holes is the channel's valence edge less the insulator's, and that for electrons is the insulator's conduction edge less the channel's. By our own rule, the glass's valence edge passes over one filled level for every 20 anions, which in oxides usually puts it 0.2 to 0.7 eV under the highest, and with nitrogen can put it further. Its conduction edge passes over up to as many empty levels that are spread over fewer than ten atoms.", "run_times": ["r²SCAN and HSE06 on the channel's crystal (8 atoms): 8 s on 16 vCPUs (Intel Xeon).", "melt, quench and vibrations of the glass with PET-MAD, 6 runs (104 atoms): 2,120 to 2,513 s each on 4 vCPUs (AMD EPYC).", "r²SCAN relaxation of the glass in the DFT code, 6 runs (104 atoms): 270 to 1,382 s each on 16 vCPUs (Intel Xeon).", "levels of the glass in the DFT code, once with HSE06 and twice with dielectric-dependent PBE0, 6 runs (104 atoms): 652 to 1,276 s each on 16 vCPUs (Intel Xeon).", "melt and quench of the insulator on the channel with PET-MAD, 10 runs (283 atoms): 1,268 to 1,896 s each on 16 vCPUs (AMD EPYC).", "r²SCAN relaxation of the stack in the DFT code, 10 runs (379 atoms): 259 to 612 s each on 16 vCPUs (Intel Xeon)."]}